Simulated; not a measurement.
{"formula": "CaIrO3", "space_group": "Cmcm", "property": "the elastic constants, and the bulk, shear and Young's moduli", "method": {"name": "small strains, starting from the crystal as relaxed in r²SCAN", "program": "our DFT code", "run_in": "r²SCAN", "as_run": ["Our DFT code strained the relaxed crystal, in r²SCAN."], "in_general": "The cell is strained slightly along each independent direction, its atoms are relaxed, and the elastic constants are read from the stresses, in the ground state's own method and magnetic order. The moduli are Hill's means for a dense polycrystal at 0 K. They say how a perfect crystal gives at first, and nothing of when it yields or breaks. Our DFT code, VASP or ABINIT gives the forces and stresses, and our own scripts fit the constants to them. Outside our DFT code they also relax the atoms, and they correct VASP's stress for its cutoff.", "caveats": ["The ground state's runs didn't search the filling of the open d or f shell, so a state of lower energy, perhaps with a gap, may have been missed."]}, "notes": ["Our DFT code strained the relaxed crystal, in r²SCAN."], "structure": {"cell": {"a": 3.17, "b": 9.778, "c": 7.288}, "sites": [["Ca", "4c", 0, 0.2483, 0.25], ["Ir", "4a", 0, 0, 0], ["O", "4c", 0, 0.9217, 0.25], ["O", "8f", 0, 0.3745, 0.5506]], "relaxed_in": "r²SCAN", "starting_structure": "a measured one from the Crystallography Open Database"}, "values": {"bulk_modulus_in_GPa": 180, "shear_modulus_in_GPa": 82, "Young's_modulus_in_GPa": 214}, "notes_on_the_results": {"notes": ["Elastic constants in GPa (atoms relaxed under strains of about 2%, x along a and y in the plane of a and b): C₁₁ = 417, C₁₂ = 102, C₁₃ = 77.5, C₂₂ = 239, C₂₃ = 133, C₃₃ = 363, C₄₄ = 67.7, C₅₅ = 55.6, C₆₆ = 80.2.", "A polycrystal, by Hill's mean: bulk modulus 180 GPa, shear modulus 82.3 GPa, Young's modulus 214 GPa, Poisson's ratio 0.30."]}, "run_times": {"this_calculation": ["Our DFT code, r²SCAN relaxation in a fixed cell for the elastic constants, 7 runs (20 atoms, 1,296 k-points, spin-polarised): from 3.5 min (3 steps) to 27 min (7 steps) on 16 vCPUs, summing to 68 min."]}}